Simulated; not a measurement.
{"formula": "YIn3Cl6", "space_group": "P2_1/c", "property": "orbital make-up of the electronic states", "method": {"name": "r²SCAN+rVV10, with Löwdin's projections of the states", "program": "our DFT code", "known_error": "In our tests on 61 crystals, our DFT code and VASP agreed within 0.05 eV on a centre and 1 point on a share nine times in ten, but another choice of orbitals often changes a share by 10 to 60% of itself, and typically moves a centre by 0.1 eV, or by 0.3 for an early metal's d and 0.7 for a metal's p."}, "notes": ["Our DFT code projects the states on free atoms' orbitals, made orthogonal by Löwdin's method, and our own script averages over energy, so counts and shares are approximate.", "A shell's centre is the mean energy of the middle 80% of its filled states, over all its element's atoms, and its marks are the means around their 10% and 90% points. Its count includes its share of the bonds, so a formally empty shell has one too.", "Energies are from the valence-band top, and states are counted down to −17 eV. A shell may have gaps between its marks, so its centre is a mean and needn't be a level. Weight in a distant band can pull a mark far out, and the centre too.", "The shares of the highest filled and the lowest empty state are means over any states that are degenerate with them. Those within 0.3 eV can differ, since a flatter band nearby can outweigh that state.", "The rest of the states lies in shells that aren't named, such as most elements' outer s, or in no orbital, as between the atoms. Most metals' empty p shells aren't projected on, so their neighbours' counts and shares take in part of that weight.", "The d shell of Y is wide enough to take in part of the neighbours' states, so its weight in the filled states can be too high.", "These states are calculated without spin–orbit coupling, which would split In 5p.", "The remaining notes are on the crystal's structure and ground state.", "The gap of a halide in r²SCAN+rVV10 is typically 25 to 35% too narrow, by our tests."], "values": {"filled_shells": {"Y 4d": {"electrons_per_atom": 1.6, "centre_eV": null, "lower_mark_eV": null, "upper_mark_eV": -1.8}, "In 5s": {"electrons_per_atom": 1.9, "centre_eV": -2.06, "lower_mark_eV": -4.7, "upper_mark_eV": -0.2}, "In 5p": {"electrons_per_atom": 0.8, "centre_eV": null, "lower_mark_eV": null, "upper_mark_eV": -1.6}, "Cl 3p": {"electrons_per_atom": 5.4, "centre_eV": -2.81, "lower_mark_eV": -4.1, "upper_mark_eV": -1.6}}, "shares_within_0.3_eV_of_the_valence_band_top_percent": {"In 5s": 58, "Cl 3p": 36, "In 5p": 3, "Y 4d": 2, "the rest": 1}, "shares_within_0.3_eV_of_the_conduction_band_bottom_percent": {"In 5p": 74, "Cl 3p": 7, "Y 4d": 7, "In 5s": 4, "the rest": 8}, "shares_of_the_highest_filled_state_percent": {"In 5s": 61, "Cl 3p": 36, "In 5p": 2, "Y 4d": 1, "the rest": 1}, "shares_of_the_lowest_empty_state_percent": {"In 5p": 80, "Cl 3p": 7, "Y 4d": 5, "In 5s": 1, "the rest": 7}}, "structure": {"cell": {"a": 6.923, "b": 8.486, "c": 11.559, "beta": 118.7}, "sites": [["Y", "2a", 0, 0, 0], ["In", "2d", 0.5, 0, 0.5], ["In", "4e", 0.3063, 0.0806, 0.7565], ["Cl", "4e", 0.0801, 0.0782, 0.2399], ["Cl", "4e", 0.2331, 0.7404, 0.0853], ["Cl", "4e", 0.3577, 0.1509, 0.0337]], "relaxed_in": "r²SCAN+rVV10", "starting_structure": "a calculated one from the Alexandria database"}, "ground_state": {"method": "r²SCAN+rVV10", "program": "our DFT code", "energy_above_hull_meV_per_atom": 35, "magnetic_order": "none"}, "notes_on_the_results": {"notes": ["Part of Y 4d lies far down, among the s bands, which pull its lower mark down to −14.9 eV, and can pull its centre too, which comes out at −4.80 eV, so neither is given as a value.", "Part of In 5p lies far down, among the s bands, which pull its lower mark down to −15.0 eV, and can pull its centre too, which comes out at −5.05 eV, so neither is given as a value."]}, "run_times": {"this_property": ["Our DFT code, r²SCAN+rVV10 single point with density of states (20 atoms, 36 k-points, 336-point k-mesh for the density of states): 29 s on 16 vCPUs (AMD EPYC)."]}}